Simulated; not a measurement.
{"formula": "La2MnRh3Ge4", "space_group": "P-4m2", "property": "electric field gradients and quadrupole couplings", "method": {"name": "r²SCAN", "program": "our DFT code", "known_error": "In our tests on 74 crystals, none a known magnet or with a U, 83 quadrupole couplings lay typically 10% from the measured ones, but small ones can be far off, and in four salts with nearly degenerate d orbitals Fe's Mössbauer splittings were mostly 1.6 to 3 times too large."}, "notes": ["The gradients are for atoms at rest. Vzz is the tensor's principal value of largest size. A coupling is the size of eQVzz/h, for the isotope's tabulated quadrupole moment Q (Stone, IAEA, INDC(NDS)-0833, 2021). A site's number counts its element's sites in the structure's order.", "The remaining notes are on the crystal's structure and ground state.", "r²SCAN can give a metal moments that are too large, or that the real one lacks, and can choose the wrong order."], "caution": "Some of these results are doubtful; see the notes after them.", "structure": {"cell": {"a": 4.281, "c": 10.34}, "sites": [["La", "2g", 0, 0.5, 0.2575], ["Mn", "1a", 0, 0, 0], ["Rh", "1b", 0.5, 0.5, 0], ["Rh", "2g", 0, 0.5, 0.6213], ["Ge", "1c", 0.5, 0.5, 0.5], ["Ge", "1d", 0, 0, 0.5], ["Ge", "2g", 0, 0.5, 0.8632]], "relaxed_in": "r²SCAN", "starting_structure": "a calculated one from the Alexandria database"}, "values": {"sites": {"La": {"Vzz_1e21_V_per_m2": 4.72, "asymmetry": 0.05, "isotope": "139La", "quadrupole_coupling_size_MHz": 23.5, "highest_NQR_line_MHz": 5.04}, "Mn": {"Vzz_1e21_V_per_m2": -0.96, "asymmetry": 0.82, "Vzz_axis": "at right angles to c", "isotope": "55Mn", "quadrupole_coupling_size_MHz": 7.68, "highest_NQR_line_MHz": 2.09}, "Rh1": {"Vzz_1e21_V_per_m2": 1.0, "asymmetry": 0.26}, "Rh2": {"Vzz_1e21_V_per_m2": -2.34, "asymmetry": 0.16}, "Ge1": {"Vzz_1e21_V_per_m2": -7.0, "asymmetry": 0.13, "isotope": "73Ge", "quadrupole_coupling_size_MHz": 33.2, "highest_NQR_line_MHz": 5.52}, "Ge2": {"Vzz_1e21_V_per_m2": -7.43, "asymmetry": 0.04, "isotope": "73Ge", "quadrupole_coupling_size_MHz": 35.2, "highest_NQR_line_MHz": 5.86}, "Ge3": {"Vzz_1e21_V_per_m2": 2.38, "asymmetry": 0.91, "isotope": "73Ge", "quadrupole_coupling_size_MHz": 11.3, "highest_NQR_line_MHz": 1.75}}}, "ground_state": {"method": "r²SCAN", "program": "our DFT code", "energy_above_hull_meV_per_atom": 49, "magnetic_order": "antiferromagnetic"}, "repeats": [{"of": "a calculation of field gradients", "report": ["Electric field gradients at Mn, by VASP in r²SCAN, for the crystal at rest. Vzz is the tensor's principal value of largest size, in 10²¹ V/m², and η its asymmetry. C_Q is the size of eQVzz/h, for ⁵⁵Mn, which has spin 5/2 and Q = +330 mb. Every atom is held where it was in our DFT code's calculation of the field gradients.", "Mn: Vzz = −0.87 at right angles to c and η = 0.62, so ⁵⁵Mn has C_Q = 6.96 MHz and its highest NQR line at 1.96 MHz.", "Vzz at other sites: La +4.09 to +4.59, Rh1 +1.12, Rh2 −2.05 to −1.95, Ge1 −6.51, Ge2 −6.93, Ge3 +2.17 to +2.31 (with η = 0.97, so of unsure sign).", "In our tests in r²SCAN, gradients of under 10²¹ V/m² differed between the two codes by 0.09 × 10²¹ or more at one site in ten.", "The number of sites follows from the structure, which the repeat holds, so it isn't checked."]}], "notes_on_the_results": {"notes": ["By Löwdin's projections, Mn's d orbitals hold 5.52 electrons, and dxy + dx²−y² − (dxz + dyz)/2 − dz² is 0.00, with z along the axis of Vzz. These counts move charge from anions to cations, so they compare only between sites with like neighbours, and to about 0.03 electron. A positive imbalance makes Vzz more positive, but uneven p orbitals, which aren't counted, often outweigh it.", "At La, Rh1, Rh2, Ge1, Ge2 and Ge3, a coarser mesh of k-points may change the gradient by up to a quarter, or by 0.04 × 10²¹ V/m² where it is small.", "The gradients are those of the magnetic state, whose order, uneven filling of the orbitals or slight distortion can give a site a gradient or an asymmetry that the structure's symmetry forbids. Where it makes a site's atoms differ, the largest is given. Vzz runs from +4.20 to +4.72 at La, from −2.34 to −2.24 at Rh2 and from +2.22 to +2.38 at Ge3. An NQR line leaves out the hyperfine field of that order, which would split it.", "Where the asymmetry is near 1, Vzz's sign and axis say little.", "The remaining notes are on the crystal's structure and ground state.", "Another structure of this formula, one built by analogy with a form of La₂Rh₃IrGe₄, in space group P-4m2 too but with its atoms arranged differently, lies 45 meV per atom below the crystal.", "In its magnetic order, a distortion shifts atoms by up to 0.01 Å, which is averaged out in the structure that is given."]}, "run_times": {"this_property": ["Our DFT code, r²SCAN single point with electric field gradients, 2 runs (20 atoms, spin-polarised): 1.8 min (240 k-points) and 4.4 min (486 k-points) on 16 vCPUs (Intel Xeon).", "Our DFT code, r²SCAN single point (20 atoms, 256 k-points, spin-polarised): 2.0 min on 16 vCPUs (Intel Xeon).", "Together these used 2.2 vCPU-hours."]}}